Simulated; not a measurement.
{"formula": "Tb3Fe5O12", "space_group": "Ia-3d", "property": "the elastic constants, and the bulk, shear and Young's moduli", "method": {"name": "small strains, starting from the crystal as relaxed in BEEF-vdW", "program": "VASP 6.6.1", "run_in": "BEEF-vdW", "as_run": ["VASP strained the relaxed crystal, in BEEF-vdW."], "in_general": "The cell is strained slightly along each independent direction, its atoms are relaxed, and the elastic constants are read from the stresses, in the ground state's own method and magnetic order. The moduli are Hill's means for a dense polycrystal at 0 K. They say how a perfect crystal gives at first, and nothing of when it yields or breaks. Our DFT code, VASP or ABINIT gives the forces and stresses, and our own scripts fit the constants to them. Outside our DFT code they also relax the atoms, and they correct VASP's stress for its cutoff.", "caveats": ["Our PAW files hold the 4f electrons of Tb in the core, as those of a trivalent ion, so its 4f moments and levels are left out unless a method treats that shell by name."]}, "notes": ["VASP strained the relaxed crystal, in BEEF-vdW."], "structure": {"cell": {"a": 12.518}, "sites": [["Tb", "24c", 0.125, 0, 0.25], ["Fe", "16a", 0, 0, 0], ["Fe", "24d", 0.375, 0, 0.25], ["O", "96h", 0.0275, 0.0563, 0.6506]], "relaxed_in": "BEEF-vdW", "starting_structure": "a measured one from the Crystallography Open Database"}, "values": {"bulk_modulus_in_GPa": 144, "shear_modulus_in_GPa": 67, "Young's_modulus_in_GPa": 173}, "notes_on_the_results": {"notes": ["Elastic constants in GPa (atoms relaxed under strains of about 1%): C₁₁ = 233, C₁₂ = 99.5, C₄₄ = 66.5.", "A polycrystal, by Hill's mean: bulk modulus 144 GPa, shear modulus 66.7 GPa, Young's modulus 173 GPa, Poisson's ratio 0.30."]}, "run_times": {"this_calculation": ["The learned potential PET-OMat, finite-difference Hessian to precondition DFT's relaxation, 3 runs (80 atoms): 13 to 23 s each on 4 vCPUs (AMD EPYC), summing to 58 s.", "VASP, BEEF-vdW relaxation in a fixed cell for the elastic constants, 3 runs (80 atoms, 4×4×4 k-mesh, spin-polarised): from 96 min (2 steps) to 5.8 h (3 steps) on 32 vCPUs (AMD EPYC), summing to 13 h.", "Together these used 421 vCPU-hours."]}}